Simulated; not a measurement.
{"formula": "Y4MgGa3", "space_group": "P4/mmm", "property": "Bader charges", "method": {"name": "r²SCAN, with Bader's analysis of the density", "program": "our DFT code", "known_error": "In our tests on over 100 crystals, our DFT code's and VASP's mean charges of an element differed by 0.01 e in the median, and by about 0.3 e at most, in perchlorates, where our DFT code's match a calculation with all the electrons."}, "notes": ["Sites are numbered by element in the order of the structure's list, and are given only where an element's atoms differ by 0.05 e or more.", "A Bader charge is not an oxidation state: in a salt it's usually smaller, and in an alloy it also counts how the atoms share the space.", "Our own script averages the atoms' charges, and gives any maximum of the density on a bond between two like atoms of a non-metal or metalloid to those atoms.", "Electrons between the atoms, as in an electride, count as an atom's unless the density has a maximum there."], "values": {"mean_charges_e": {"Y": 1.34, "Mg": 0.06, "Ga": -1.81}, "charges_of_unlike_sites_e": {"Ga1": -1.86, "Ga2": -2.06, "Ga3": -1.5}, "mean_basin_volumes_Å3": {"Y": 18.5, "Mg": 19.0, "Ga": 31.8}}, "structure": {"cell": {"a": 5.104, "c": 7.232}, "sites": [["Y", "4i", 0, 0.5, 0.2577], ["Mg", "1a", 0, 0, 0], ["Ga", "1b", 0, 0, 0.5], ["Ga", "1c", 0.5, 0.5, 0], ["Ga", "1d", 0.5, 0.5, 0.5]], "relaxed_in": "r²SCAN", "starting_structure": "a calculated one from the Alexandria database"}, "ground_state": {"method": "r²SCAN", "program": "our DFT code", "energy_above_hull_meV_per_atom": 107, "magnetic_order": "none"}, "run_times": {"this_property": ["Our DFT code, r²SCAN single point with Bader charges (8 atoms, 490 k-points): 17 s on 4 vCPUs (AMD EPYC)."]}}